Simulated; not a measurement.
{"formula": "ScPdSb", "space_group": "F-43m", "property": "point defect", "of": {"defect": "Se on Sb's site"}, "method": {"name": "r²SCAN supercell at one k-point, searched from several starting structures in PBEsol, corrected for its size, and set against HSE06's band edges", "program": "VASP 6.6.1, with our DFT code for the band edges and the permittivity, and pydefect 0.10.1 for the correction", "known_error": "Twenty donors' levels were 0.15 eV from measured ones on average, but the seven deeper than 0.1 eV were 0.4 off and the worst 1.4; formation energies were 0.5 eV off for Schottky and Frenkel pairs, nearly all in halides, and a like calculation of neutral oxygen vacancies was 0.8 eV off."}, "notes": ["Charges from +1 to −1 were calculated, in a supercell of 48 atoms whose images lie 11.0 Å apart. There, at one mean-value k-point, away from Γ, VASP relaxed ten defect structures with PBEsol, and then, with r²SCAN, the best at each charge that the defect held. A relaxation stops, often at its first step in the second functional, once it is predicted to gain under 4 meV more in the first or 8 meV in the second, and that gain is counted. One that runs out of steps may have up to 50 meV left. The size correction (after Kumagai and Oba) uses a static permittivity of 19.4.", "Only the nearest neighbours are listed, so longer bonds may be left out."], "caution": "Some of these results are doubtful; see the notes after them.", "structure": {"cell": {"a": 6.342}, "sites": [["Sc", "4a", 0, 0, 0], ["Pd", "4c", 0.25, 0.25, 0.25], ["Sb", "4b", 0.5, 0.5, 0.5]], "relaxed_in": "r²SCAN", "starting_structure": "a calculated one from the Materials Project"}, "values": {"host_band_gap_eV": 0.47, "stable_charges": [1, 0], "further_charges_may_be_stable": true, "transition_levels": [{"charges": "+1/0", "above_valence_band_eV": 0.44, "below_conduction_band_eV": 0.03, "kind": "shallow donor"}], "formation_energy_with_fermi_level_at_valence_band_top_eV": {"+1": 1.38, "0": 1.81}, "formation_energy_with_fermi_level_in_mid_gap_eV": 1.61, "growth_for_these_energies": {"favours_the_defect": "most", "chemical_potentials_from_elements_at_0_K_eV": {"Se": -1.76, "Sb": -0.74}, "in_equilibrium_with": ["solid ScPd₃ from the Materials Project", "solid Sc₂Se₃ from the Materials Project"]}}, "ground_state": {"method": "r²SCAN", "program": "our DFT code", "energy_above_hull_meV_per_atom": 0, "magnetic_order": "none"}, "notes_on_the_results": {"notes": ["Aligned by the mean electrostatic potential, HSE06's valence-band top lies 0.02 eV below r²SCAN's, and its conduction-band bottom 0.10 eV above r²SCAN's, whose gap is 0.34 eV with the supercell's settings. These values leave out spin–orbit coupling, which narrows the ground state's gap by 0.06 eV. Unless it is said below, a deep level stays put while those edges move, so its depth changes by that edge's shift.", "The level (+1/0) is shallow: no deeper state of its electron was found by a search that began in PBEsol, and a hydrogen-like model with a calculated band mass of 0.82 free-electron masses binds it by roughly 0.03 eV.", "At a charge of +1, it has 4 Pd at 2.73 Å and 6 Sc at 3.17 Å, where Sb had 4 Pd at 2.75 Å and 6 Sc at 3.17 Å.", "This method can miss carriers that trap themselves on low-spin Co in its oxides, so it may miss one on Pd here, and a shallow level may in truth be deep. At a charge of −1 the extra electrons spread widely from each of the search's usual starting structures that settled in PBEsol, whose conduction band lies too low. So four distorted starting structures were relaxed again at a k-point where that band lies 0.43 eV higher. None gave a settled structure with those electrons localised in the gap. A DX centre isn't ruled out.", "The remaining notes are on the crystal's structure and ground state.", "Without spin–orbit coupling, a narrow gap in r²SCAN of a compound of Sb, Te, Hg or Tl can be too wide as well as too narrow."]}, "run_times": {"this_property": ["Our DFT code, r²SCAN single point (3 atoms, 5×5×5 k-mesh): 5 s on 4 vCPUs (AMD EPYC).", "Our DFT code, HSE06 single point with band energies (3 atoms, 6×6×6 k-mesh, bands at 1 k-point): 17 s on 16 vCPUs (AMD EPYC).", "Our DFT code, r²SCAN single point with band energies (3 atoms, 7×7×7 k-mesh, bands at 4 k-points): 6 s on 4 vCPUs (AMD EPYC).", "Our DFT code, r²SCAN DFPT Γ-point phonons, permittivity and Born charges with their ground state (3 atoms, 7×7×7 k-mesh, further k-points of its own for the field's response): 25 s on 4 vCPUs (AMD EPYC).", "pydefect, finite-size charge corrections, 9 runs: 1 to 3 s each on 4 vCPUs, summing to 20 s.", "Its runs, timed or not, include those on the perfect crystal, and any on an element, but not those behind its hull of competing phases."]}}